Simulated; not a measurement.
{"subject": "A step of wet etching: the Si–H bond of SiH–H on an edge of a ten-atom cage cut from silicon and capped with H, as on a (100) face, attacked in water by HF, with 3 further water molecules", "context": "The cluster is a free molecule that stands for one site of silicon, with no lattice to hold it. The etchant is met in dilute HF. Clusters and etchants are crossed systematically, so this needn't be a workable etch, and one step's rate isn't a film's etch rate.", "cluster_smiles": "[SiH2]1[SiH]2[SiH2][SiH]3[SiH2][SiH]1[SiH2][SiH]([SiH2]2)[SiH:1]3[H:2]", "etchant_smiles": "[FH:3]", "numbered_atoms": "1 is the centre, 2 leaves it, and 3 or an atom like it attacks. Protons on N, O, S and halogens are free to move, so the names are of the starting forms.", "total_charge": 0, "method": {"search": "A learned potential (OrbMol-v2), with a correction for the solvent that we fitted to DFT, searched at random for the complexes, intermediates and saddles, with protons passing directly or by way of the other molecules. It kept only paths on which the named etchant breaks the named bond, though a water may bind the centre too, and which leave the cluster's other bonds whole. So an attack by another of the molecules, on another bond or on a capping group may be faster. Most of that search ran on a quicker network that we taught to copy the potential, which then refined the lowest. All structures are closed shells, so no path by way of radicals, or of the solid's own electrons and holes, was searched.", "structures_and_vibrations": "B3LYP-D4 in PySCF, in a C-PCM continuum of water with SMD's radii (but at least 2 Å for metals), then converged the lowest candidates, followed each saddle downhill to both its ends by relaxations in short steps, and gave the vibrations, by differences of its forces. Its basis is def2-SVP on H to F, and def2-TZVP on heavier atoms without the main groups' f functions, with diffuse functions on N, chalcogens and halogens. Every structure, vibration and energy here is from DFT or beyond. ", "energies": "Final energies are single points by PySCF, in the def2-TZVPD basis with density fitting, in SMD's continuum of water at 25 °C, with SMD18's radii for Br and I and at least 2 Å for each metal. Elements past Kr have def2's scalar-relativistic core potentials, and there is no other relativity, no spin–orbit coupling and no counterpoise correction. The second continuum is C-PCM, with 1.2 times the van der Waals radii (1.32 Å for H, and at least 2.4 Å for metals) and no surface tensions. The values in a vacuum are on the same structures. There most ions with two or more negative charges don't bind their last electrons, which only the basis holds in. CCSD(T) is a composite estimate of its basis limit in a vacuum, with ωB97M-V's solvation energy added: Hartree–Fock in quadruple zeta, MP2's correlation extrapolated from triple and quadruple zeta (both by PySCF), and Psi4's DLPNO-CCSD(T) less its local MP2 in triple zeta, with its normal cut-offs, but for a tight one on pairs and looser ones on triples. The bases are jun-cc-pV(n+d)Z for H, B to F and Al to Cl, cc-pwCVnZ for the d block, and aug-cc-pwCVnZ less its highest diffuse shell for the heavier p block, with core potentials from Cu on. The d block's outer cores and the heavier p block's d shells are correlated, and other cores are frozen. On 14 small reactions of ours, the local approximation was 0.014 eV (0.6% of their mean size) from canonical CCSD(T) on average, and at most 0.04 eV (3%), and bound every complex a little too weakly.", "charges_and_bond_orders": "Charges, Wiberg's bond orders (both in intrinsic atomic orbitals) and frontier levels are ωB97M-V's in SMD. Atoms are numbered by their lines in that point's own structure, and angles are in degrees.", "free_energies": "A free energy adds to each method's energy the zero-point and thermal terms of a rigid rotor and harmonic oscillator, with Grimme's free-rotor entropy for soft modes, at 1 mol/L. Each state is the lowest arrangement that was found for it, with no symmetry number or entropy of conformers, so values are for one bond. Changes of conformer and of hydrogen bonds, the moves of protons away from an intermediate's centre or within the reactants' and products' complexes, and a metal's uptake of water are all taken to be fast.", "barriers_and_rates": "The barrier is the largest rise in free energy along the path, from the separate reactants, their complex, or any intermediate that is reached before that rise's top. B3LYP-D4, with estimated thermal terms, judges which minima off the path are so reached. But where such a minimum seemed deep enough to raise the barrier, and its way in lay within about 30 kJ/mol of that top, ωB97M-V at 25 °C settles it for all methods. Every method's barrier is along the path that is lowest by ωB97M-V, which needn't be its own lowest. Rates are Eyring's, with no tunnelling or recrossing. The continuum is that of pure water at 25 °C at every temperature, which is a rough stand-in for a hot or concentrated bath, and its own entropy is counted in the energy. Bringing molecules together costs a gas's entropy here, so a barrier from the separate reactants probably grows too fast with temperature, by roughly 15 kJ/mol in 100 K, and these rates give no reliable activation energy."}, "known_errors": "These calculations missed their check against measurements, in every method. On 31 measured rates of molecules in water, ωB97M-V's barriers are 13 kJ/mol (17%) off on average, which is over a hundredfold in rate. It orders 49 of 53 clearly different pairs of molecules' rates rightly, but its differences are about as far off as the measured ones are large. Against 19 etch rates of Si, Ge and their compounds, each taken as one site's barrier, it's 27 kJ/mol (30%) off, and orders only 16 of 21 clear pairs rightly, so it doesn't predict selectivities. Its 22 activation energies are 30 kJ/mol (51%) too low on average. No molecule tested an oxidation, fluoride's attack on Si, or any bond of Si or Ge but Si–O, and nothing tested HfO₂, ZrO₂, a low-k film or any III–V compound but AlN. For Si–Si and Si–H bonds, ωB97M-V's barriers are 4 kJ/mol (5%) off on average against five etch rates of silicon, in baths with no oxidant. In our own tests, three new searches in place of the one, with an earlier and less thorough way of following them up, moved 102 barriers by 4 kJ/mol (6%) on average, 13 of them by over 10, and by at most 26. Converging and vibrating the structures again in a triple-zeta basis on every atom moved 21 smaller cases' barriers by 1.2 kJ/mol (1.4%) on average, and by at most 4. The forces leave out the grid's response. Adding it, on a finer grid, moved 34 structures' free energies by 0.3 kJ/mol on average (0.4% of a typical barrier), and by at most 3.", "separate_reactants": {"about": "The zero of every level is the cluster alone at 1 mol/L, and the etchant together with its waters at 1 mol/L, each in the continuum.", "cluster": {"centre": "Si10", "centre's_charge": 0.24, "centre's_neighbours": [{"atoms": "Si10–H25", "group": "H, which leaves", "length_ang": 1.49, "bond_order": 0.96, "charge": -0.1}, {"atoms": "Si10–Si4", "group": "SiH(Si)(Si)", "length_ang": 2.348, "bond_order": 0.99, "charge": 0.03, "angle_from_the_leaving_atom": 110}, {"atoms": "Si10–Si8", "group": "SiH(Si)(Si)", "length_ang": 2.347, "bond_order": 0.99, "charge": 0.03, "angle_from_the_leaving_atom": 110}, {"atoms": "Si10–H26", "group": "H", "length_ang": 1.49, "bond_order": 0.96, "charge": -0.1, "angle_from_the_leaving_atom": 108}], "highest_filled_eV": -9.508, "lowest_empty_eV": 0.382}, "etchant_with_its_waters": {"molecules": "HF + 3 H₂O", "highest_filled_eV": -11.694}}, "mechanism": "associative: the centre takes a new group, and the bond breaks afterwards", "lowest_path_found": [{"point": "the reactants' complex", "molecules": "Si₁₀H₁₆ + HF + 3 H₂O", "free_energy_at_25_C_kJ_per_mol": {"ωB97M-V": 28.3, "PBE0-D3(BJ)": 25.9, "r²SCAN-D4": 28.3, "LC-ωPBE-D3(BJ)": 26.1, "ωB97M-V in C-PCM": 37.8}, "energy_without_thermal_terms_by_ωB97M-V_kJ_per_mol": -22.3, "centre": "Si10", "centre's_charge": 0.24, "centre's_neighbours": [{"atoms": "Si10–H11", "group": "H, which leaves", "length_ang": 1.49, "bond_order": 0.96, "charge": -0.1}, {"atoms": "Si10–Si4", "group": "SiH(Si)(Si)", "length_ang": 2.348, "bond_order": 0.99, "charge": 0.03, "angle_from_the_leaving_atom": 110}, {"atoms": "Si10–Si8", "group": "SiH(Si)(Si)", "length_ang": 2.348, "bond_order": 0.99, "charge": 0.03, "angle_from_the_leaving_atom": 110}, {"atoms": "Si10–H30", "group": "H", "length_ang": 1.49, "bond_order": 0.96, "charge": -0.1, "angle_from_the_leaving_atom": 108}]}, {"point": "saddle 1", "what": "Between the two ends of its descents, Si10–F12 forms, H33 moves from O13 to O15 and H35 moves from F12 to O13.", "unstable_mode_per_cm": "447i", "that_mode_mostly_changes": ["O13–H33", "O15–H33"], "free_energy_at_25_C_kJ_per_mol": {"ωB97M-V": 74.8, "PBE0-D3(BJ)": 71.6, "r²SCAN-D4": 69.2, "LC-ωPBE-D3(BJ)": 79.1, "ωB97M-V in C-PCM": 91.0}, "energy_without_thermal_terms_by_ωB97M-V_kJ_per_mol": 23.9, "note": "By ωB97M-V, with the thermal terms, it lies under a neighbouring minimum, and so is no barrier from that side.", "centre": "Si10", "centre's_charge": 0.54, "centre's_neighbours": [{"atoms": "Si10–H11", "group": "H, which leaves", "length_ang": 1.49, "bond_order": 0.91, "charge": -0.15}, {"atoms": "Si10–Si4", "group": "SiH(Si)(Si)", "length_ang": 2.463, "bond_order": 0.8, "charge": -0.08, "angle_from_the_leaving_atom": 92}, {"atoms": "Si10–Si8", "group": "SiH(Si)(Si)", "length_ang": 2.355, "bond_order": 0.95, "charge": 0.0, "angle_from_the_leaving_atom": 119}, {"atoms": "Si10–F12", "group": "F", "length_ang": 1.92, "bond_order": 0.27, "charge": -0.66, "hydrogen_bonds_accepted": 1, "angle_from_the_leaving_atom": 86}, {"atoms": "Si10–H30", "group": "H", "length_ang": 1.496, "bond_order": 0.88, "charge": -0.18, "angle_from_the_leaving_atom": 118}], "other_changing_bonds": [{"atoms": "F12–H35", "length_ang": 1.506, "bond_order": 0.16}, {"atoms": "O13–H33", "length_ang": 1.231, "bond_order": 0.4}, {"atoms": "O15–H33", "length_ang": 1.187, "bond_order": 0.44}]}, {"point": "intermediate 1", "what": "an adduct", "molecules": "Si₁₀H₁₆F⁻ + H₃O⁺ + 2 H₂O", "free_energy_at_25_C_kJ_per_mol": {"ωB97M-V": 79.4, "PBE0-D3(BJ)": 77.2, "r²SCAN-D4": 75.2, "LC-ωPBE-D3(BJ)": 85.7, "ωB97M-V in C-PCM": 97.6}, "energy_without_thermal_terms_by_ωB97M-V_kJ_per_mol": 21.6, "centre": "Si10", "centre's_charge": 0.57, "centre's_neighbours": [{"atoms": "Si10–H11", "group": "H, which leaves", "length_ang": 1.491, "bond_order": 0.91, "charge": -0.15}, {"atoms": "Si10–Si4", "group": "SiH(Si)(Si)", "length_ang": 2.478, "bond_order": 0.79, "charge": -0.09, "angle_from_the_leaving_atom": 91}, {"atoms": "Si10–Si8", "group": "SiH(Si)(Si)", "length_ang": 2.357, "bond_order": 0.95, "charge": -0.01, "angle_from_the_leaving_atom": 119}, {"atoms": "Si10–F12", "group": "F", "length_ang": 1.871, "bond_order": 0.29, "charge": -0.66, "hydrogen_bonds_accepted": 1, "angle_from_the_leaving_atom": 87}, {"atoms": "Si10–H30", "group": "H", "length_ang": 1.499, "bond_order": 0.87, "charge": -0.18, "angle_from_the_leaving_atom": 119}]}, {"point": "saddle 2", "what": "Between the two ends of its descents, Si10–H11 breaks and H34 moves from O14 to H11.", "unstable_mode_per_cm": "864i", "that_mode_mostly_changes": ["H11–H34", "O14–H34", "Si10–H11"], "free_energy_at_25_C_kJ_per_mol": {"ωB97M-V": 79.8, "PBE0-D3(BJ)": 75.9, "r²SCAN-D4": 69.4, "LC-ωPBE-D3(BJ)": 80.6, "ωB97M-V in C-PCM": 92.4}, "energy_without_thermal_terms_by_ωB97M-V_kJ_per_mol": 39.4, "centre": "Si10", "centre's_charge": 0.64, "centre's_neighbours": [{"atoms": "Si10–H11", "group": "H, which leaves", "length_ang": 1.758, "bond_order": 0.41, "charge": -0.29}, {"atoms": "Si10–Si4", "group": "SiH(Si)(Si)", "length_ang": 2.351, "bond_order": 0.94, "charge": 0.02, "angle_from_the_leaving_atom": 83}, {"atoms": "Si10–Si8", "group": "SiH(Si)(Si)", "length_ang": 2.351, "bond_order": 0.94, "charge": 0.01, "angle_from_the_leaving_atom": 86}, {"atoms": "Si10–F12", "group": "F", "length_ang": 1.741, "bond_order": 0.41, "charge": -0.67, "hydrogen_bonds_accepted": 0, "angle_from_the_leaving_atom": 178}, {"atoms": "Si10–H30", "group": "H", "length_ang": 1.487, "bond_order": 0.91, "charge": -0.15, "angle_from_the_leaving_atom": 86}], "other_changing_bonds": [{"atoms": "H11–H34", "length_ang": 1.066, "bond_order": 0.32}, {"atoms": "O14–H34", "length_ang": 1.156, "bond_order": 0.49}]}, {"point": "the products' complex", "molecules": "Si₁₀H₁₅F + H₂ + 3 H₂O", "free_energy_at_25_C_kJ_per_mol": {"ωB97M-V": -26.9, "PBE0-D3(BJ)": -14.5, "r²SCAN-D4": -21.7, "LC-ωPBE-D3(BJ)": -20.0, "ωB97M-V in C-PCM": -18.1}, "energy_without_thermal_terms_by_ωB97M-V_kJ_per_mol": -55.4, "centre": "Si10", "centre's_charge": 0.75, "centre's_neighbours": [{"atoms": "Si10–H11", "group": "H₂, which leaves", "length_ang": 6.127, "bond_order": 0, "charge": -0.0}, {"atoms": "Si10–Si4", "group": "SiH(Si)(Si)", "length_ang": 2.345, "bond_order": 0.97, "charge": -0.0}, {"atoms": "Si10–Si8", "group": "SiH(Si)(Si)", "length_ang": 2.344, "bond_order": 0.97, "charge": -0.0}, {"atoms": "Si10–F12", "group": "F", "length_ang": 1.662, "bond_order": 0.58, "charge": -0.57, "hydrogen_bonds_accepted": 2}, {"atoms": "Si10–H30", "group": "H", "length_ang": 1.486, "bond_order": 0.93, "charge": -0.12}]}], "barrier": {"at_25_C_kJ_per_mol": {"ωB97M-V": 79.8, "PBE0-D3(BJ)": 77.2, "r²SCAN-D4": 75.2, "LC-ωPBE-D3(BJ)": 85.7, "ωB97M-V in C-PCM": 97.6}, "range_over_the_methods_kJ_per_mol": 22.4, "that_range_as_percent_of_ωB97M-V's_barrier": 28, "by_ωB97M-V_it_runs": "from the separate reactants to saddle 2", "its_parts_by_ωB97M-V_kJ_per_mol": {"energy_in_a_vacuum": 78.2, "the_continuum": -38.8, "zero_point_energy": -8.3, "thermal_enthalpy": 3.6, "minus_T_times_entropy": 45.1}, "the_same_rise_by_the_structures'_B3LYP-D4_kJ_per_mol": 99.8}, "rates": [{"celsius": 25, "barrier_by_ωB97M-V_kJ_per_mol": 79.8, "log10_of_the_rate_per_second_with_1_mol_per_L_of_etchant": {"ωB97M-V": -1.2, "PBE0-D3(BJ)": -0.7, "r²SCAN-D4": -0.4, "LC-ωPBE-D3(BJ)": -2.2, "ωB97M-V in C-PCM": -4.3}, "log10_of_the_dilute_rate_constant_from_the_separate_reactants_by_ωB97M-V_L_per_mol_s": -1.2}, {"celsius": 80, "barrier_by_ωB97M-V_kJ_per_mol": 89.3, "log10_of_the_rate_per_second_with_1_mol_per_L_of_etchant": {"ωB97M-V": -0.3, "PBE0-D3(BJ)": 0.0, "r²SCAN-D4": 0.3, "LC-ωPBE-D3(BJ)": -1.3, "ωB97M-V in C-PCM": -3.0}}], "net_reaction": {"about": "That bond's reaction with the neutral reagent, between separate molecules in the continuum with no explicit water, each at 1 mol/L but for water, which is pure. Against eight measured equilibria, ωB97M-V's net reactions are 28 kJ/mol (109%) too favourable for the four in which HF replaces a borate's OH, and 6 (47%) off on average for the rest. Against the NBS tables (Wagman et al., J. Phys. Chem. Ref. Data 11, Suppl. 2, 1982), ωB97M-V in SMD hydrates a lone HF 14 kJ/mol (43%) too weakly, and a water 4 kJ/mol (16%) too strongly, which by itself makes the side with HF too high.", "smiles": "F + [SiH2]1[SiH]2[SiH2][SiH]3[SiH2][SiH]1[SiH2][SiH]([SiH2]2)[SiH2]3 >> F[SiH]1[SiH]2[SiH2][SiH]3[SiH2][SiH]([SiH2]2)[SiH2][SiH]1[SiH2]3 + [H][H]", "free_energy_at_25_C_kJ_per_mol": {"ωB97M-V": -75.1, "PBE0-D3(BJ)": -65.8, "r²SCAN-D4": -80.7, "LC-ωPBE-D3(BJ)": -69.3, "CCSD(T)": -71.6, "ωB97M-V in C-PCM": -79.5}, "energy_without_thermal_terms_by_ωB97M-V_kJ_per_mol": -72.4}, "other_saddles_or_held_points": {"about": "These are the structures' own B3LYP-D4 energies, with no thermal terms, above the reactants' complex. None is on the paths above.", "list": [{"between": ["the reactants' complex", "the products' complex"], "is_a_saddle": true, "energy_kJ_per_mol": 75.5, "changing_bonds_ang": ["Si–H 1.72", "Si–F 1.78", "H–H 1.11", "O–H 1.14", "O–H 1.04", "O–H 1.52"]}]}, "starts_in_the_search": 10104, "series": ["Si–H on cages cut from silicon, in which what changes is the site", "SiH–H on an edge of a ten-atom cage cut from silicon and capped with H, as on a (100) face with each etchant"], "structures_ang": {"the separate cluster": ["Si 2.608 -0.470 -0.555", "Si 1.339 -1.629 1.045", "Si -0.480 -2.666 -0.016", "Si -1.821 -1.046 -1.058", "Si -0.543 0.114 -2.649", "Si 1.279 1.159 -1.601", "Si 0.479 2.664 0.014", "Si -0.793 1.516 1.619", "Si 0.545 -0.113 2.651", "Si -2.605 0.468 0.556", "H 3.126 -1.426 -1.574", "H 3.776 0.179 0.103", "H 2.189 -2.660 1.708", "H -1.287 -3.418 0.986", "H 0.016 -3.638 -1.030", "H -2.979 -1.706 -1.727", "H -0.052 -0.833 -3.688", "H -1.392 1.138 -3.322", "H 2.089 1.896 -2.615", "H -0.364 3.701 -0.643", "H 1.624 3.352 0.674", "H -1.299 2.478 2.642", "H -0.253 -0.840 3.678", "H 1.694 0.539 3.339", "H -3.433 -0.253 1.562", "H -3.466 1.494 -0.097"], "the reactants' complex": ["Si -1.386 1.337 0.062", "Si -1.746 -0.564 -1.266", "Si 0.306 -1.592 -1.757", "Si 1.390 -2.200 0.235", "Si 1.749 -0.302 1.569", "Si -0.302 0.731 2.053", "Si -1.656 -0.786 3.226", "Si -2.028 -2.698 1.916", "Si -3.095 -2.077 -0.082", "Si 0.031 -3.708 1.413", "H -0.196 -4.932 0.594", "F 0.646 4.714 -1.823", "O 0.757 2.436 -3.466", "O 2.936 1.748 -1.922", "O 2.174 3.687 -0.253", "H -2.696 1.969 0.387", "H -0.571 2.331 -0.682", "H -2.425 -0.168 -2.535", "H 1.168 -0.665 -2.540", "H 0.071 -2.807 -2.586", "H 2.698 -2.844 -0.083", "H 2.414 -0.708 2.839", "H 2.651 0.651 0.868", "H -0.068 1.947 2.887", "H -2.958 -0.145 3.563", "H -0.994 -1.172 4.503", "H -2.889 -3.659 2.665", "H -3.348 -3.287 -0.914", "H -4.410 -1.449 0.223", "H 0.709 -4.122 2.673", "H 1.270 4.302 -1.127", "H 0.565 3.254 -2.965", "H -0.013 1.866 -3.313", "H 2.158 1.855 -2.524", "H 2.876 0.841 -1.584", "H 1.703 3.320 0.513", "H 2.510 2.898 -0.769"], "saddle 1": ["Si -1.026 -2.833 -2.550", "Si 0.510 -2.640 -0.786", "Si 2.265 -1.211 -1.393", "Si 1.385 0.915 -1.857", "Si 0.038 0.622 -3.757", "Si -1.800 -0.702 -3.155", "Si -2.819 0.308 -1.299", "Si -1.347 0.518 0.524", "Si -0.607 -1.656 1.024", "Si 0.349 2.081 0.049", "H 0.022 3.265 -0.794", "F -0.264 3.140 1.527", "O -0.517 2.393 3.921", "O 2.660 0.260 2.549", "O 0.766 0.387 4.336", "H -2.165 -3.702 -2.137", "H -0.378 -3.483 -3.725", "H 1.001 -3.997 -0.398", "H 3.213 -1.148 -0.238", "H 3.027 -1.813 -2.528", "H 2.564 1.718 -2.340", "H 0.745 -0.009 -4.911", "H -0.475 1.938 -4.246", "H -2.790 -0.828 -4.266", "H -3.999 -0.500 -0.872", "H -3.336 1.651 -1.693", "H -2.191 0.938 1.685", "H 0.274 -1.651 2.226", "H -1.805 -2.475 1.375", "H 1.660 2.059 0.769", "H 2.413 0.890 1.847", "H -1.461 2.218 4.070", "H 0.118 1.356 4.115", "H 2.702 -0.601 2.101", "H -0.426 2.684 2.954", "H 0.199 -0.397 4.238", "H 1.495 0.303 3.634"], "intermediate 1": ["Si -1.035 -2.832 -2.542", "Si 0.494 -2.636 -0.773", "Si 2.257 -1.213 -1.375", "Si 1.381 0.915 -1.846", "Si 0.052 0.614 -3.759", "Si -1.795 -0.701 -3.165", "Si -2.824 0.317 -1.319", "Si -1.362 0.536 0.511", "Si -0.624 -1.635 1.027", "Si 0.333 2.109 0.054", "H 0.025 3.271 -0.827", "F -0.264 3.153 1.487", "O -0.550 2.367 3.936", "O 2.645 0.307 2.544", "O 0.834 0.360 4.338", "H -2.180 -3.694 -2.130", "H -0.385 -3.493 -3.711", "H 0.977 -3.992 -0.376", "H 3.193 -1.149 -0.210", "H 3.029 -1.824 -2.498", "H 2.567 1.709 -2.327", "H 0.761 -0.024 -4.908", "H -0.456 1.928 -4.258", "H -2.778 -0.829 -4.283", "H -4.007 -0.489 -0.894", "H -3.341 1.658 -1.721", "H -2.218 0.953 1.665", "H 0.259 -1.623 2.228", "H -1.821 -2.451 1.387", "H 1.657 2.071 0.756", "H 2.378 0.941 1.851", "H -1.492 2.166 4.058", "H 0.208 1.221 4.150", "H 2.701 -0.549 2.088", "H -0.457 2.669 2.988", "H 0.282 -0.438 4.252", "H 1.559 0.308 3.602"], "saddle 2": ["Si -1.703 -1.810 -2.611", "Si -2.392 0.434 -2.723", "Si -0.550 1.741 -3.374", "Si 1.163 1.515 -1.786", "Si 1.811 -0.735 -1.690", "Si -0.006 -2.056 -1.005", "Si -0.921 -1.423 1.062", "Si -1.514 0.841 0.989", "Si -3.209 1.087 -0.617", "Si 0.328 2.141 0.321", "H 1.306 0.785 0.863", "F -0.601 3.509 -0.226", "O 3.001 -2.316 2.086", "O 2.407 0.185 2.696", "O 0.612 0.228 4.627", "H -1.210 -2.248 -3.948", "H -2.863 -2.677 -2.257", "H -3.479 0.556 -3.740", "H -0.107 1.289 -4.726", "H -0.964 3.167 -3.501", "H 2.328 2.355 -2.200", "H 2.966 -0.918 -0.766", "H 2.243 -1.229 -3.031", "H 0.412 -3.489 -0.952", "H 0.035 -1.699 2.169", "H -2.123 -2.275 1.301", "H -2.038 1.263 2.324", "H -4.394 0.241 -0.291", "H -3.681 2.499 -0.681", "H 1.114 2.950 1.290", "H 3.253 -2.310 1.147", "H 2.180 -2.833 2.113", "H 0.677 1.027 5.175", "H 1.837 0.533 1.753", "H 2.638 -0.779 2.508", "H -0.285 0.254 4.256", "H 1.730 0.195 3.443"], "the products' complex": ["Si 0.700 -3.569 -0.747", "Si 1.169 -1.811 0.737", "Si 2.192 -0.057 -0.438", "Si 0.758 0.709 -2.133", "Si 0.277 -1.060 -3.606", "Si -0.745 -2.822 -2.438", "Si -2.743 -2.077 -1.458", "Si -2.299 -0.314 0.034", "Si -0.824 -1.042 1.710", "Si -1.298 1.387 -1.232", "H 2.194 -0.081 3.585", "F -1.057 2.710 -0.254", "O -1.933 2.927 2.623", "O 0.778 2.788 3.277", "O 1.408 3.821 0.787", "H 1.968 -4.066 -1.350", "H 0.068 -4.696 -0.007", "H 2.089 -2.295 1.806", "H 2.528 1.058 0.487", "H 3.456 -0.536 -1.064", "H 1.370 1.848 -2.875", "H 1.547 -1.532 -4.222", "H -0.617 -0.577 -4.694", "H -1.042 -3.936 -3.384", "H -3.691 -1.614 -2.508", "H -3.384 -3.193 -0.710", "H -3.569 0.196 0.624", "H -1.470 -2.145 2.473", "H -0.534 0.069 2.653", "H -2.211 1.884 -2.293", "H 0.631 3.505 0.295", "H -1.875 2.939 1.655", "H -0.994 2.839 2.909", "H 2.797 0.378 3.654", "H 1.100 1.875 3.327", "H 1.097 3.123 2.405", "H 2.160 3.370 0.373"]}, "run_times": ["search by a learned potential (OrbMol-v2) plus a model of solvation (37 atoms): 899 s on 32 vCPUs (Intel Xeon).", "convergence of saddles, with the descents to their ends, by B3LYP-D4 in C-PCM water, in PySCF, 3 runs (37 atoms): 1,260 to 2,520 s each on 16 vCPUs (AMD EPYC, Intel Xeon).", "relaxation of the lowest candidates by B3LYP-D4 in C-PCM water, in PySCF, 6 runs (26 to 37 atoms): 52 to 1,663 s each on 16 vCPUs (AMD EPYC, Intel Xeon).", "vibrations by B3LYP-D4 in C-PCM water, in PySCF, 12 runs (26 to 37 atoms): 543 to 2,348 s each on 32 vCPUs (AMD EPYC, Intel Xeon).", "search by a learned potential (OrbMol-v2) plus a model of solvation, 3 runs (11 to 26 atoms): 37 to 238 s each on 16 vCPUs (AMD EPYC).", "relaxation of the lowest candidates by B3LYP-D4 in C-PCM water, in PySCF, 3 runs (2 to 11 atoms): 12 to 117 s each on 4 vCPUs (AMD EPYC).", "vibrations by B3LYP-D4 in C-PCM water, in PySCF, 3 runs (2 to 11 atoms): 4 to 113 s each on 4 vCPUs (AMD EPYC).", "search by a learned potential (OrbMol-v2) plus a model of solvation, 2 runs (2 atoms): 11 to 13 s each on 4 vCPUs (AMD EPYC).", "def2-TZVPD single points in PySCF, in four functionals in SMD water, and in ωB97M-V also in C-PCM and a vacuum, 6 runs (26 to 37 atoms): 558 to 1,568 s each on 8 vCPUs (AMD EPYC, Intel Xeon).", "def2-TZVPD single points in PySCF, in four functionals in SMD water, and in ωB97M-V also in C-PCM and a vacuum, 4 runs (2 to 26 atoms): 5 to 874 s each on 4 vCPUs (AMD EPYC)."]}